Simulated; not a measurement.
{"film": "amorphous ZrO₂", "guest": "Sr", "charge": "+2", "method": "Plane-wave PAW DFT in our DFT code, at Γ, in fixed periodic cells with one added atom of the guest. Many starts were proposed by a learned potential, and r²SCAN found every structure here, with a cutoff of 330 eV, coarse grids and a held total spin. Energies are single points at those structures, with a free spin and the program's search for lower electronic states, in r²SCAN, r²SCAN+rVV10 and PBEsol at 570 eV, and in HSE06 and DD-PBE0 at 510 eV. (The cutoffs are smooth, and the program's warnings quote their upper ends, 10% higher.) Another method may prefer another site, spin or path than r²SCAN's. DD-PBE0 is PBE0 with 1/ε∞ of exact exchange, here 0.22. A full shell with a wide gap was tested for a magnetic state only in r²SCAN. There is no spin–orbit coupling, and no thermal or zero-point term. A cell's highest filled and lowest empty Kohn–Sham levels are given where they lie at the guest, shifted for its images, which can put them outside the gap.", "cells": "The film is modelled by 6 periodic cells, with no surface, which were chosen from 12 for a low energy and a wide gap. First the learned potential PET-MAD-S 1.6 quenched them from the melt at a median rate of about 70 K/ps, with springs to keep hot anions from pairing. r²SCAN, in an earlier build of our DFT code, then aged each by keeping whichever of over 100 local disturbances lowered it, and r²SCAN+rVV10 relaxed it to zero stress. This record uses 3 of them.", "check_against_measurements": "This film and charge haven't been checked. In the method's main check, which it missed, singly charged ions' barriers in SiO₂ and As₂Se₃ were about a quarter too low. Six looser comparisons were from 56% too low to 31% too high, and four disputed or doubtful measurements were missed by factors of 2 to 9.", "known_errors": "Cells' barriers scatter by a median 21% of their mean. A missed chain leaves a barrier too high, and a missed site too low. Searched twice as hard from another seed, 11 barriers under 2.8 eV moved by a mean of 7% (37% at worst). Higher ones are usually too high: 11 moved by a mean of 12% (39% at worst), mostly downwards. The RPA, at r²SCAN's structures, differed from 113 full shells' barriers by a mean of 4%, and VASP's r²SCAN from 14 barriers by 1%. In cells four times as large, 9 barriers at charge +1 moved by a mean of 1.4%, and 3 other saddles weren't found again. Real films have rarer and deeper traps, and other defects, than a few small cells do.", "film_alone": {"atoms_in_a_cell": {"O": 72, "Zr": 36}, "density_g_per_cm3": 5.51, "r²SCAN_permittivity_at_Γ_as_a_median_of_three_cells": {"static": 21.48, "optical": 4.61}, "gap_at_Γ_eV": {"r²SCAN": 4.1, "r²SCAN+rVV10": 4.09, "PBEsol": 3.59, "HSE06": 5.17, "DD-PBE0": 5.66}}, "definitions": "A cell's barrier is the highest top on the lowest chain of hops found that takes the guest from its lowest site to a site at least 10 Å away, and counts from the lowest site. The search, in r²SCAN, pulled the guest from the low sites in many directions, ran elastic bands between some of them, converged the saddles that mattered, and relaxed to both sides of each. The other methods were run only at the first site and r²SCAN's one or two highest tops, so they can miss their own highest. It's that atom's own barrier, with no field and no other defect. The charge is the whole cell's, and the barrier has no correction for its images. The film's strain energy is that of its atoms as they stand, with the guest taken away, over the untouched film. Its lasting change compares the last site with the first, each emptied and relaxed. Two of the film's atoms count as bonded up to 0.33 Å over their covalent radii's sum, unless both are Si, Ge, B or P and they share two or more N, O or C neighbours. A bond is listed as broken or made only if their distance also changes by over 0.5 Å, and a metal's contacts with metals, Si or Ge aren't listed.", "this_charge's_mean_energy_over_the_stablest_at_mid-gap_eV": {"r²SCAN": 0.0, "HSE06": 0.0}, "methods_spread_percent_of_r²SCAN's": 11, "methods_agree_on_the_cells'_order": true, "rates": {"about": "log₁₀ of the rate a second of such a move, from each method's mean barrier, with an assumed prefactor of 10¹³ a second, no field, and the film and the charge unchanged. An error of 0.2 eV is 1.5 powers of ten at 400 °C.", "100 °C": {"r²SCAN": -53.6, "r²SCAN+rVV10": -54.0, "PBEsol": -46.4, "HSE06": -50.9, "DD-PBE0": -51.2, "r²SCAN's_slowest_and_fastest_cells": [-72.3, -31.9]}, "400 °C": {"r²SCAN": -23.9, "r²SCAN+rVV10": -24.1, "PBEsol": -19.9, "HSE06": -22.4, "DD-PBE0": -22.6, "r²SCAN's_slowest_and_fastest_cells": [-34.3, -11.9]}}, "by_cell": {"cell 1": {"search": "7 paths that a learned potential proposed, 576 pulls and 32 bands met 290 sites and 79 converged saddles, in 35,804 force calls, of which the last 2,512 gained little or nothing.", "r²SCAN": {"lowest_site": {"film's_bonds_changed": {"broken": {"Zr–O": 7}, "made": {"Zr–O": 7}}, "neighbours_Å": "O 2.33, O 2.40, O 2.40, O 2.41, O 2.50, O 2.60, O 2.68, O 3.06, O 3.15", "guest's_Bader_charge_e": 1.59, "cell's_moment_μB": 0, "film's_strain_energy_eV": 2.58, "atoms_within_3.6_Å_of_the_guest_xyz": "O 1.14 -1.56 1.30; O -1.28 1.83 -0.88; O 1.38 1.19 1.57; O -0.62 -0.27 -2.32; O -1.86 -1.67 0.07; O -1.87 0.60 1.71; O 1.77 1.54 -1.31; O 2.51 -1.14 -1.33; O 0.23 -2.75 -1.52; Zr 1.27 0.51 -3.00; Zr -0.44 -3.30 0.40; Zr 1.52 -0.30 2.99; Zr 0.37 3.14 -1.21; Zr -2.61 0.53 -2.26; Zr -2.45 2.43 0.72"}, "highest_top": {"distance_from_the_lowest_site_Å": 4.0, "film's_bonds_changed_since_then": {"broken": {"Zr–O": 6}, "made": {"Zr–O": 5}}, "neighbours_Å": "O 2.28, O 2.28, O 2.29, O 2.42, O 2.47, Zr 2.77, O 2.78, O 3.00, O 3.13", "guest's_Bader_charge_e": 1.52, "cell's_moment_μB": 0, "highest_filled_level": {"over_the_film's_valence_edge_eV": 0.05, "share_on_the_guest": 0.0}, "film's_strain_energy_eV": 6.17, "atoms_within_3.6_Å_of_the_guest_xyz": "O -2.07 0.71 0.62; O 0.31 2.23 -0.37; O -0.67 -1.81 1.24; O 0.61 -2.05 -1.13; O 1.07 0.36 -2.20; Zr 2.52 -0.51 -1.04; O 2.32 -1.22 0.92; O 2.70 1.28 0.26; Zr -1.20 2.58 1.06; O -1.70 1.01 -2.43; Zr -1.17 -2.91 -0.43; O -0.93 1.32 2.78; Zr -2.54 -0.95 1.73; Zr -0.03 2.24 -2.43; Zr 1.20 -2.62 1.93; O -1.33 -1.84 -2.67; O -2.96 -2.01 -0.12"}, "hops": [{"neighbours_at_the_top_Å": "O 2.28, O 2.28, O 2.29, O 2.42, O 2.47, Zr 2.77, O 2.78, O 3.00, O 3.13", "next_site_eV": 1.3, "neighbours_there_Å": "O 2.25, O 2.41, O 2.45, O 2.48, O 2.51, O 2.68, O 2.88, O 3.10, O 3.19", "guest_moves_Å": 7.2, "film's_largest_move_Å": 1.8, "lesser_sites_passed": 1}, {"top_eV": 5.53, "neighbours_at_the_top_Å": "O 2.23, O 2.39, O 2.40, O 2.43, O 2.50, O 2.70, O 2.74, O 3.11", "next_site_eV": 2.3, "neighbours_there_Å": "O 2.33, O 2.36, O 2.40, O 2.42, O 2.44, O 2.46, O 2.48", "guest_moves_Å": 3.7, "film's_largest_move_Å": 3.1}, {"top_eV": 6.31, "neighbours_at_the_top_Å": "O 2.06, O 2.35, O 2.35, O 2.45, O 2.50, O 2.56, Zr 2.74, O 2.87", "next_site_eV": 4.26, "neighbours_there_Å": "O 2.31, O 2.31, O 2.34, O 2.44, O 2.53, O 2.58, O 2.80, O 2.85", "guest_moves_Å": 4.4, "film's_largest_move_Å": 0.8}], "film's_bonds_changed_at_the_end": {"broken": {"Zr–O": 18}, "made": {"Zr–O": 13}}, "lasting_change_in_the_film_eV": 1.42}}, "cell 2": {"search": "4 paths that a learned potential proposed, 208 pulls and 14 bands met 60 sites and 19 converged saddles, in 8,251 force calls, of which the last 4,811 gained little or nothing.", "r²SCAN": {"lowest_site": {"film's_bonds_changed": {"made": {"Zr–O": 1}}, "neighbours_Å": "O 2.40, O 2.40, O 2.41, O 2.46, O 2.52, O 2.56", "guest's_Bader_charge_e": 1.59, "cell's_moment_μB": 0, "film's_strain_energy_eV": 1.46, "atoms_within_3.6_Å_of_the_guest_xyz": "O -1.66 -1.38 -1.03; O -0.91 2.03 0.89; O 0.62 -0.69 2.23; O 2.41 -0.48 -0.01; O 0.69 -0.57 -2.36; O 1.15 1.97 -1.16; Zr -1.46 -0.80 -2.90; Zr 2.60 -0.40 2.09; O -3.19 -0.19 1.15; O 0.99 -2.97 -1.34; O 2.53 1.80 1.48; Zr -0.13 3.42 -0.45; Zr 2.50 -1.62 -1.78; Zr -2.46 1.57 2.09"}, "highest_top": {"distance_from_the_lowest_site_Å": 1.3, "film's_bonds_changed_since_then": {"broken": {"Zr–O": 5}, "made": {"Zr–O": 3}}, "neighbours_Å": "O 2.21, O 2.29, O 2.38, O 2.48, O 2.53", "guest's_Bader_charge_e": 1.57, "cell's_moment_μB": 0, "film's_strain_energy_eV": 4.93, "atoms_within_3.6_Å_of_the_guest_xyz": "O 0.14 -1.56 1.56; O -1.81 1.39 -0.22; O 1.89 -1.17 -0.85; O 1.96 1.49 0.34; O 0.55 1.11 -2.21; Zr -1.44 1.55 -2.14; Zr 2.12 -1.76 1.32; O -2.01 -1.67 -1.90; O 0.97 1.04 2.99; Zr 2.70 0.91 -1.72; O -2.13 0.25 2.79; Zr -3.19 0.92 1.16; Zr 1.23 2.86 1.79"}, "hops": [{"top_eV": 5.14, "neighbours_at_the_top_Å": "O 2.21, O 2.29, O 2.38, O 2.48, O 2.53", "next_site_eV": 4.61, "neighbours_there_Å": "O 2.28, O 2.32, O 2.33, O 2.60, O 2.68, O 2.73, O 2.76", "guest_moves_Å": 2.3, "film's_largest_move_Å": 2.4}, {"top_eV": 4.81, "neighbours_at_the_top_Å": "O 2.25, O 2.27, O 2.45, O 2.60, O 2.63, O 2.81, O 2.81, Zr 3.00", "next_site_eV": 0.57, "neighbours_there_Å": "O 2.27, O 2.34, O 2.40, O 2.45, O 2.45, O 2.63", "guest_moves_Å": 3.0, "film's_largest_move_Å": 1.9, "lesser_sites_passed": 2}, {"top_eV": 4.42, "neighbours_at_the_top_Å": "O 2.26, O 2.39, O 2.41, O 2.70, O 2.72, O 2.77, O 2.87, O 2.89, O 2.92", "next_site_eV": 3.96, "neighbours_there_Å": "O 2.29, O 2.38, O 2.43, O 2.58, O 2.66, O 2.69, O 2.75, O 2.98, O 3.06", "guest_moves_Å": 2.8, "film's_largest_move_Å": 1.8}, {"top_eV": 4.57, "neighbours_at_the_top_Å": "O 2.35, O 2.41, O 2.42, O 2.46, O 2.55, O 2.63, O 2.64, O 2.87, O 2.95", "next_site_eV": 2.42, "neighbours_there_Å": "O 2.36, O 2.44, O 2.46, O 2.47, O 2.52, O 2.55, O 2.59, O 3.05, O 3.15", "guest_moves_Å": 0.5, "film's_largest_move_Å": 2.0}, {"top_eV": 3.05, "neighbours_at_the_top_Å": "O 2.33, O 2.34, O 2.43, O 2.55, O 2.58, O 2.62, O 2.96", "next_site_eV": 1.59, "neighbours_there_Å": "O 2.32, O 2.33, O 2.53, O 2.61, O 2.62, O 2.67, O 2.69, O 2.77, Zr 3.02, O 3.04", "guest_moves_Å": 3.5, "film's_largest_move_Å": 0.5, "lesser_sites_passed": 1}, {"top_eV": 4.2, "neighbours_at_the_top_Å": "O 2.35, O 2.51, O 2.54, O 2.56, O 2.58, O 2.69, O 2.97, O 2.99, O 3.12", "next_site_eV": 1.24, "neighbours_there_Å": "O 2.26, O 2.39, O 2.39, O 2.44, O 2.52, O 2.54, O 2.74", "guest_moves_Å": 3.1, "film's_largest_move_Å": 3.1, "lesser_sites_passed": 1}], "film's_bonds_changed_at_the_end": {"broken": {"Zr–O": 6}, "made": {"Zr–O": 5}}, "lasting_change_in_the_film_eV": 2.07}}, "cell 3": {"search": "9 paths that a learned potential proposed, 221 pulls and 12 bands met 111 sites and 39 converged saddles, in 10,235 force calls, of which the last 4,830 gained little or nothing.", "r²SCAN": {"lowest_site": {"film's_bonds_changed": {"broken": {"Zr–O": 20}, "made": {"Zr–O": 21}}, "neighbours_Å": "O 2.38, O 2.45, O 2.54, O 2.54, O 2.60, O 2.84, O 2.92, O 3.03", "guest's_Bader_charge_e": 1.61, "cell's_moment_μB": 0, "film's_strain_energy_eV": 2.68, "atoms_within_3.6_Å_of_the_guest_xyz": "O -0.55 1.84 1.41; O 1.74 0.09 1.72; O -0.10 -2.20 1.25; O 2.23 -0.90 -0.80; O 0.47 0.51 -2.51; O -2.22 0.98 -1.48; O -1.64 -1.92 -1.47; O 1.05 2.73 -0.80; Zr -0.67 2.27 -2.15; Zr 1.41 -1.66 -2.43; Zr 0.66 1.34 2.99; Zr -0.90 -3.32 -0.22; O -0.08 -0.98 3.42; O -3.42 -0.92 0.52"}, "highest_top": {"distance_from_the_lowest_site_Å": 4.9, "film's_bonds_changed_since_then": {"broken": {"Zr–O": 8}, "made": {"Zr–O": 7}}, "neighbours_Å": "O 2.27, O 2.41, O 2.46, O 2.51, O 2.58, O 2.63, O 3.14", "guest's_Bader_charge_e": 1.59, "cell's_moment_μB": 0, "film's_strain_energy_eV": 5.17, "atoms_within_3.6_Å_of_the_guest_xyz": "O -1.12 -1.78 0.86; O 0.79 2.26 0.32; O 1.88 -1.57 -0.24; O 0.62 0.44 -2.39; O -0.22 0.12 2.56; O -2.00 1.60 0.59; O 2.80 0.98 -1.04; Zr 2.39 -0.82 -1.89; Zr 1.20 2.44 -1.74; Zr -0.16 -1.97 2.63; Zr -2.44 0.64 2.36"}, "hops": [{"top_eV": 1.83, "top_is": "the highest point of a pull or a band, as no saddle converged", "neighbours_at_the_top_Å": "O 2.33, O 2.44, O 2.45, O 2.53, O 2.70, O 2.75, O 2.76, O 3.08", "next_site_eV": 1.03, "neighbours_there_Å": "O 2.39, O 2.51, O 2.57, O 2.57, O 2.60, O 2.65, O 2.85", "guest_moves_Å": 3.2, "film's_largest_move_Å": 2.0, "lesser_sites_passed": 2}, {"top_eV": 3.32, "neighbours_at_the_top_Å": "O 2.27, O 2.41, O 2.46, O 2.51, O 2.58, O 2.63, O 3.14", "next_site_eV": 1.82, "neighbours_there_Å": "O 2.36, O 2.36, O 2.39, O 2.48, O 2.56, O 3.03, O 3.20", "guest_moves_Å": 3.6, "film's_largest_move_Å": 1.8, "lesser_sites_passed": 2}, {"top_eV": 2.75, "neighbours_at_the_top_Å": "O 2.25, O 2.33, O 2.33, O 2.52, O 2.90, O 3.04, O 3.08, O 3.11", "next_site_eV": 0.0, "neighbours_there_Å": "O 2.38, O 2.45, O 2.54, O 2.54, O 2.60, O 2.84, O 2.92, O 3.03", "guest_moves_Å": 4.8, "film's_largest_move_Å": 0.7}], "film's_bonds_changed_at_the_end": "none", "lasting_change_in_the_film_eV": 0.0}}}, "doubts": ["Some of these results are doubtful; see the notes after them."], "notes_on_the_results": {"doubts": ["In cell 1 the guest leaves the film damaged, so a lower way probably exists, which may be a collective one.", "In cell 2 the guest leaves the film damaged, so a lower way probably exists, which may be a collective one.", "In cell 3 the guest leaves the film damaged, so a lower way probably exists, which may be a collective one."]}, "run_times": ["further relaxations at one charge, in r²SCAN at the searches' cutoff, in our DFT code, 3 runs (109 atoms): 44 to 60 s each on one H100.", "a stretch of the search for hops, in r²SCAN at the searches' cutoff, in our DFT code, 7 runs (109 atoms): 292 to 1,710 s each on one H100.", "searches for saddles and their ends with a learned potential, and not DFT, 6 runs (109 atoms): 336 to 728 s each on one shared H100.", "saddles from proposed paths, in r²SCAN at the searches' cutoff, in our DFT code, 3 runs (109 atoms): 79 to 238 s each on one H100.", "bands that could complete a lower chain, in r²SCAN at the searches' cutoff, in our DFT code, 2 runs (109 atoms): 52 to 55 s each on one H100.", "single points in r²SCAN, with the search for lower states, in our DFT code, 10 runs (108 to 109 atoms): 110 to 709 s each on 8 vCPUs (AMD EPYC 9755).", "single points in r²SCAN, then r²SCAN+rVV10, then PBEsol, with the search for lower states, in our DFT code, 7 runs (109 atoms): 142 to 243 s each on 8 vCPUs (AMD EPYC 9755).", "single points in HSE06, then DD-PBE0, with the search for lower states, in our DFT code, 7 runs (109 atoms): 15 to 32 s each on one H100.", "relaxations of the film with the guest taken out, in r²SCAN at the searches' cutoff, in our DFT code, 3 runs (108 atoms): 185 to 377 s each on 4 vCPUs (AMD EPYC 9755)."]}